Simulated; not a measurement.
{"formula": "C8H17N5O5Zn", "space_group": "C2", "property": "spin–orbit splittings at the band edges", "method": {"name": "r²SCAN with spin–orbit coupling", "program": "dft", "known_error": "In our tests on 11 semiconductors with no atom heavier than tellurium, r²SCAN's split-off energies were typically 5% under the measured ones (in Carrier and Wei, arXiv:cond-mat/0403409), while its gaps are usually too narrow, and its spin splittings have had only one test against measurement (Sakano et al., arXiv:1205.3005)."}, "notes": ["The bands, and so the gap, were made self-consistent with spin–orbit coupling, with no atom moved.", "Coordinates of k are in the reciprocal axes of the conventional cell.", "The remaining notes are on the crystal's structure and ground state.", "In a crystal of molecules, the gap in r²SCAN+rVV10 was typically 35 to 45% narrower than by G₀W₀ in our tests."], "structure": {"cell": {"a": 22.652, "b": 7.621, "c": 6.969, "beta": 90.53}, "sites": [["Zn", "4c", 0.0715, 0.0053, 0.2348], ["C", "4c", 0.05, 0.3913, 0.2015], ["C", "4c", 0.1108, 0.4349, 0.1384], ["C", "4c", 0.1461, 0.2819, 0.0591], ["C", "4c", 0.1595, 0.8735, 0.9909], ["C", "4c", 0.1859, 0.2002, 0.3762], ["C", "4c", 0.1938, 0.0006, 0.1182], ["C", "4c", 0.2183, 0.9033, 0.2953], ["C", "4c", 0.218, 0.0399, 0.4582], ["O", "4c", 0.0075, 0.8536, 0.7739], ["O", "4c", 0.0877, 0.9093, 0.4926], ["O", "4c", 0.1033, 0.8655, 0.0154], ["O", "4c", 0.1347, 0.6113, 0.5858], ["O", "4c", 0.1876, 0.7785, 0.8801], ["N", "4c", 0.0086, 0.5084, 0.2436], ["N", "4c", 0.0282, 0.2298, 0.2267], ["N", "4c", 0.0278, 0.2483, 0.7143], ["N", "4c", 0.0389, 0.4148, 0.7049], ["N", "4c", 0.1556, 0.1385, 0.1986], ["H", "4c", 0.001, 0.7233, 0.2339], ["H", "4c", 0.0399, 0.8636, 0.8677], ["H", "4c", 0.0549, 0.914, 0.5838], ["H", "4c", 0.1055, 0.7897, 0.5144], ["H", "4c", 0.1076, 0.5362, 0.0277], ["H", "4c", 0.1025, 0.5337, 0.6286], ["H", "4c", 0.1239, 0.2272, 0.9325], ["H", "4c", 0.1344, 0.4958, 0.2592], ["H", "4c", 0.1533, 0.6589, 0.7036], ["H", "4c", 0.1535, 0.2556, 0.4744], ["H", "4c", 0.1894, 0.3323, 0.0154], ["H", "4c", 0.19, 0.7918, 0.3298], ["H", "4c", 0.1956, 0.988, 0.5835], ["H", "4c", 0.2174, 0.3028, 0.3376], ["H", "4c", 0.2299, 0.0591, 0.0359], ["H", "4c", 0.2371, 0.5744, 0.5003], ["H", "4c", 0.2378, 0.3517, 0.7327]], "relaxed_in": "r²SCAN+rVV10", "starting_structure": "a measured one from the Crystallography Open Database"}, "values": {"r²SCAN_gap_without_the_coupling_eV": 4.68, "r²SCAN_gap_with_the_coupling_eV": 4.68, "valence_top_at": "zone-boundary point k = (0, 0, 0.5)", "conduction_bottom_at": "near k = (0.33, 0.5, 0)", "valence_spin_splitting_meV": 0, "valence_spin_splitting_coefficient_α_eV_Å": "under 0.05", "conduction_spin_splitting_meV": 0, "conduction_spin_splitting_coefficient_α_eV_Å": "under 0.05"}, "ground_state": {"method": "r²SCAN+rVV10", "program": "dft", "energy_above_hull_meV_per_atom": 160, "magnetic_order": "none"}, "notes_on_the_results": {"notes": ["Without the coupling, neither edge is a threefold level that lies clear of the other bands, so no split-off energy is given.", "Spins at the valence edge: the band's two branches lie within 1 meV of each other. Near the zone-boundary point k = (0, 0, 0.5) they have no splitting that is linear in k, or one with a coefficient under 0.05 eV Å.", "Spins at the conduction edge: the band's two branches lie within 1 meV of each other. Near the zone-boundary point k = (0.5, 0.5, 0) they have no splitting that is linear in k, or one with a coefficient under 0.05 eV Å.", "The remaining notes are on the crystal's structure and ground state.", "Its volume ends 5% smaller than in the measured structure from which it began. The calculation leaves out thermal and zero-point expansion."]}, "run_times": {"this_property": ["r²SCAN single point, 2 runs (72 atoms): 15 s (75 k-points) and 16 s (18 k-points) on 16 vCPUs.", "r²SCAN single point with band energies, 3 runs (72 atoms, 18 k-points): from 23 s (bands at 10 k-points) to 55 s (bands at 39 k-points) on 16 vCPUs (Intel Xeon), summing to 2.2 min.", "r²SCAN+SOC single point with band energies (72 atoms, 18 k-points, with a search for the band edges over many further k-points): 2.9 min on 16 vCPUs (Intel Xeon).", "Together these used 90 vCPU-minutes."]}}